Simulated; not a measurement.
{"material": "amorphous In₇₉Ga₁₄W₇ oxide", "family": "amorphous oxide semiconductors", "design": {"base": "In", "second": "W", "second_percent": 7, "third": "Ga", "third_percent": 14, "fourth": null, "fourth_percent": 0}, "nominal_atomic_percent": {"Ga": 5.37, "In": 30.33, "O": 61.61, "W": 2.69}, "method": "One cell of this glass, which learned potentials quenched from the melt and DFT then relaxed. One cell's values scatter about the glass's. Springs kept the hot anions from pairing. So fast a quench leaves more disorder than a real glass has, and the composition may really crystallise or unmix. VASP then calculated the cells in r²SCAN+rVV10 at one k-point, without spin. A cell counts as relaxed if no force is over 0.15 eV/Å. A learned potential proposes how the ions follow a strain or a field, and directions in which it slides are pinned. That can leave one cell's modulus a fifth too high. The moduli are Voigt's averages, an upper bound. Neighbours are counted within 1.32 times the cation's usual distance to its three nearest anions, and their means are over the cations. The mean bond length averages each kind of bond's median. The formation energy is from the elements' crystals and molecules, whose runs had their own cutoff and k-meshes, with no correction. The electrons' responses are plain r²SCAN's. The spectrum is of independent electrons on a finer mesh, with the empty bands raised by HSE06's shift. Tauc's line is fitted where α is 30,000 to 200,000 per cm, and no gap is given where it ends well below the cells' lowest transitions. The index is at 633 nm, from ε∞ in a finite field, with that spectrum's dispersion.", "check_against_measurements": {"summary": "Against measurements on dense films and bulk glasses of oxides and oxynitrides, this method's mean error, and its root-mean-square error in a change, were: density 1% low and 5% (45 cases); Young's modulus 18% low and 21% (29 cases); index 1% high and 3% (34 cases); dielectric constant κ 3% low and 37% (76 cases); Tauc gap 13% low and 23% (31 cases, and 1 with no value). Over amorphous materials of all sorts, they were 1% high and 2% for 50 bond lengths, and 1% high and 13% for 53 coordination numbers. No formation energy or thermal conductivity was compared.", "properties": {"density": {"bar": "met", "least_change_taken_as_resolved": "12%"}, "Young's modulus": {"bar": "missed, with an error in a change of 21% (23% among films), against a bar of 11% and 64% for predicting no change", "least_change_taken_as_resolved": "26%"}, "refractive index": {"bar": "missed, with an error in a change of 4.1% among films, against a bar of 3.5% and 19% for predicting no change", "least_change_taken_as_resolved": "7%"}, "dielectric constant κ": {"bar": "missed, with an error in a change of 37% (45% among films), against a bar of 15% and 90% for predicting no change", "least_change_taken_as_resolved": "57%"}, "mean bond length": {"bar": "missed, with an error in a change of 2.7% among films, against a bar of 2% and 22% for predicting no change", "least_change_taken_as_resolved": "4%"}, "mean coordination number": {"bar": "missed, with an error in a change of 13% (15% among films), against a bar of 10% and 69% for predicting no change", "least_change_taken_as_resolved": "17%"}}}, "atoms_in_the_cell": {"Ga": 5, "In": 31, "O": 63, "W": 3}, "density_g_per_cm3": 6.797, "youngs_modulus_gpa": 108.931, "mean_coordination": 5.564, "mean_bond_length_angstrom": 2.115, "formation_energy_ev_per_atom": -1.89, "bulk_modulus_gpa": 114.823, "shear_modulus_gpa": 40.589, "failures": [], "structure_from_the_learned_potential": {"cubic_cell_side_angstrom": 11.037, "positions_angstrom": {"Ga": [[3.557, 0.665, 7.878], [9.582, 7.05, 0.153], [5.561, 7.448, 10.622], [8.777, 3.894, 1.428], [6.314, 9.169, 7.831]], "In": [[1.484, 8.669, 7.669], [9.434, 10.457, 0.86], [1.042, 3.149, 4.271], [0.955, 0.347, 5.847], [0.648, 8.591, 4.146], [4.31, 6.196, 8.016], [3.766, 0.86, 3.288], [9.347, 9.41, 6.469], [6.506, 9.989, 3.66], [4.116, 7.844, 2.621], [6.497, 6.746, 5.264], [7.987, 6.778, 8.213], [8.464, 7.105, 2.832], [2.885, 5.857, 5.204], [10.01, 6.069, 5.698], [0.475, 2.489, 1.184], [6.882, 3.763, 4.072], [9.339, 0.792, 3.781], [6.44, 0.689, 6.036], [3.251, 1.708, 0.053], [0.702, 5.898, 2.382], [0.115, 0.811, 9.058], [5.012, 10.324, 10.829], [10.27, 4.543, 9.332], [5.221, 3.466, 6.73], [1.565, 3.636, 7.527], [6.049, 4.371, 10.301], [2.147, 6.202, 10.538], [6.642, 1.603, 1.739], [3.878, 9.026, 5.697], [9.161, 2.83, 6.747]], "O": [[7.892, 10.958, 2.313], [5.384, 8.855, 9.402], [10.702, 2.815, 8.191], [6.929, 0.322, 10.762], [9.644, 6.523, 9.467], [6.435, 0.1, 8.163], [8.06, 5.48, 4.243], [0.869, 9.303, 2.096], [4.773, 0.74, 1.345], [8.924, 5.731, 1.366], [10.472, 0.886, 2.011], [1.292, 1.832, 10.438], [5.669, 4.6, 8.328], [1.758, 8.152, 9.691], [4.462, 7.244, 4.663], [10.486, 10.233, 4.733], [0.079, 9.921, 10.635], [2.031, 7.01, 3.615], [8.887, 8.44, 1.111], [7.112, 3.422, 0.73], [2.762, 10.39, 0.268], [10.012, 3.544, 0.106], [2.588, 2.322, 1.976], [7.223, 2.696, 5.932], [10.454, 2.004, 5.239], [4.598, 1.533, 6.605], [5.394, 8.56, 1.029], [2.833, 4.308, 3.693], [9.332, 0.72, 10.182], [5.819, 9.63, 6.063], [2.768, 7.752, 0.984], [5.817, 0.962, 3.94], [8.269, 2.702, 2.888], [2.932, 7.268, 6.885], [2.185, 1.446, 4.55], [0.349, 6.979, 0.61], [4.274, 0.92, 9.536], [4.218, 6.222, 10.083], [0.105, 10.367, 7.575], [3.337, 4.521, 6.87], [8.035, 10.725, 5.138], [4.285, 3.61, 0.28], [10.367, 6.958, 3.705], [5.183, 3.197, 2.781], [2.159, 4.866, 1.162], [1.284, 4.963, 9.107], [4.631, 5.766, 2.073], [8.396, 7.402, 6.096], [9.133, 4.906, 7.345], [4.277, 9.785, 3.564], [7.366, 2.686, 9.14], [8.137, 8.984, 8.2], [6.026, 7.222, 7.342], [1.968, 9.611, 5.337], [8.837, 0.898, 7.662], [3.271, 9.939, 7.588], [11.028, 7.858, 6.353], [0.778, 4.712, 5.722], [6.959, 6.333, 10.181], [5.505, 4.839, 5.212], [1.888, 1.512, 7.554], [10.987, 3.934, 2.695], [6.79, 7.982, 3.537]], "W": [[7.73, 0.975, 9.182], [3.792, 4.206, 2.053], [1.535, 9.093, 0.426]]}}, "structure_relaxed_by_dft": {"cubic_cell_side_angstrom": 11.013, "positions_angstrom": {"Ga": [[3.553, 0.66, 7.86], [9.559, 7.046, 0.137], [5.563, 7.426, 10.622], [8.797, 3.885, 1.476], [6.292, 9.149, 7.819]], "In": [[1.476, 8.64, 7.652], [9.425, 10.437, 0.858], [1.027, 3.147, 4.248], [0.953, 0.351, 5.832], [0.647, 8.569, 4.142], [4.301, 6.184, 8.01], [3.752, 0.859, 3.291], [9.322, 9.4, 6.46], [6.487, 9.966, 3.627], [4.087, 7.832, 2.619], [6.481, 6.741, 5.253], [7.97, 6.758, 8.19], [8.446, 7.094, 2.823], [2.887, 5.836, 5.196], [9.99, 6.056, 5.683], [0.477, 2.488, 1.166], [6.855, 3.754, 4.072], [9.315, 0.79, 3.774], [6.423, 0.683, 6.018], [3.24, 1.693, 0.056], [0.691, 5.891, 2.369], [0.124, 0.802, 9.035], [5.0, 10.297, 10.816], [10.227, 4.53, 9.313], [5.207, 3.46, 6.724], [1.555, 3.622, 7.515], [6.054, 4.356, 10.291], [2.145, 6.179, 10.51], [6.632, 1.609, 1.727], [3.87, 9.004, 5.683], [9.139, 2.822, 6.731]], "O": [[7.877, 10.935, 2.296], [5.361, 8.825, 9.392], [10.671, 2.805, 8.176], [6.911, 0.33, 10.738], [9.641, 6.522, 9.423], [6.411, 0.098, 8.14], [8.045, 5.461, 4.23], [0.865, 9.285, 2.094], [4.763, 0.743, 1.351], [8.938, 5.727, 1.367], [10.461, 0.887, 2.007], [1.295, 1.837, 10.398], [5.666, 4.592, 8.32], [1.774, 8.127, 9.662], [4.454, 7.228, 4.646], [10.461, 10.213, 4.712], [0.074, 9.885, 10.588], [2.032, 6.994, 3.603], [8.86, 8.436, 1.109], [7.112, 3.436, 0.76], [2.755, 10.372, 0.263], [9.985, 3.527, 0.1], [2.565, 2.311, 1.977], [7.201, 2.693, 5.93], [10.436, 2.003, 5.226], [4.574, 1.529, 6.569], [5.397, 8.55, 1.054], [2.803, 4.308, 3.677], [9.32, 0.725, 10.161], [5.811, 9.598, 6.04], [2.773, 7.731, 0.973], [5.807, 0.972, 3.928], [8.26, 2.683, 2.914], [2.925, 7.246, 6.868], [2.184, 1.457, 4.548], [0.36, 6.992, 0.598], [4.284, 0.93, 9.515], [4.222, 6.192, 10.081], [0.099, 10.335, 7.556], [3.324, 4.5, 6.867], [8.016, 10.696, 5.123], [4.271, 3.592, 0.273], [10.344, 6.943, 3.697], [5.166, 3.194, 2.778], [2.13, 4.836, 1.151], [1.269, 4.949, 9.088], [4.617, 5.76, 2.057], [8.382, 7.401, 6.073], [9.094, 4.899, 7.322], [4.258, 9.774, 3.55], [7.37, 2.692, 9.118], [8.124, 8.967, 8.202], [6.014, 7.201, 7.33], [1.971, 9.605, 5.315], [8.817, 0.881, 7.628], [3.27, 9.903, 7.583], [11.009, 7.838, 6.331], [0.773, 4.705, 5.708], [6.976, 6.318, 10.174], [5.476, 4.837, 5.205], [1.876, 1.501, 7.542], [10.922, 3.929, 2.679], [6.78, 7.964, 3.532]], "W": [[7.718, 0.967, 9.161], [3.775, 4.194, 2.039], [1.528, 9.06, 0.42]]}}, "run_times": ["melt and quench on the learned potential PET-MAD-S 1.6 (with VASP's single points, to correct its pressure), 6 runs (97 to 102 atoms): 2,963 to 5,819 s each on 16 vCPUs (AMD EPYC).", "r²SCAN+rVV10 relaxation in VASP, 6 runs (97 to 102 atoms): 887 to 6,092 s each on 16 vCPUs (AMD EPYC, Intel Xeon).", "r²SCAN response to a field in VASP, 4 runs (97 to 102 atoms): 2,918 to 4,401 s each on 16 vCPUs (AMD EPYC, Intel Xeon).", "r²SCAN+rVV10 force constants in VASP, 4 runs (97 to 102 atoms): 2,071 to 2,810 s each on 16 vCPUs (AMD EPYC).", "r²SCAN+rVV10 elastic constants in VASP, 6 runs (97 to 102 atoms): 1,899 to 4,361 s each on 16 vCPUs (AMD EPYC, Intel Xeon).", "HSE06 levels in VASP, 4 runs (97 to 102 atoms): 228 to 377 s each on 16 vCPUs (AMD EPYC, Intel Xeon).", "r²SCAN optical spectrum in VASP, 4 runs (97 to 102 atoms): 1,125 to 2,341 s each on 16 vCPUs (AMD EPYC, Intel Xeon)."]}